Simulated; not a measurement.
{"formula": "NaB3H8", "space_group": "Pmn2_1", "property": "piezoelectric response", "method": {"name": "r²SCAN+rVV10, from the Berry phases and stresses of strained cells, the Born charges and the vibrations at Γ, at 0 K, with the response to a field in r²SCAN", "program": "dft", "known_error": "In our tests of r²SCAN on three crystals like wurtzite, d₃₃ was 2 to 20% from the measured one, and a soft crystal's coefficients, or those whose electrons' and atoms' parts largely cancel, can be much further off."}, "notes": ["The H nuclei's zero-point motion is left out, and can change the response greatly where a hydrogen bond is short or a group of atoms turns easily.", "The coefficients are the independent ones of one domain, in Voigt's notation, with x along a and y in the plane of a and b. e is for a held strain, and d for a free crystal. Both change sign in the inverted crystal.", "The remaining notes are on the crystal's structure and ground state.", "The gap in r²SCAN+rVV10 is typically 20 to 30% too narrow, by our tests."], "caution": "Some of these results are doubtful; see the notes after them.", "structure": {"cell": {"a": 7.587, "b": 5.768, "c": 4.394}, "sites": [["Na", "2a", 0, 0.0698, 0], ["B", "2a", 0, 0.496, 0.3828], ["B", "4b", 0.117, 0.7478, 0.5036], ["H", "2a", 0, 0.3206, 0.5338], ["H", "2a", 0, 0.4669, 0.1116], ["H", "4b", 0.1747, 0.7689, 0.7575], ["H", "4b", 0.1806, 0.5525, 0.4315], ["H", "4b", 0.1845, 0.8719, 0.3156]], "relaxed_in": "r²SCAN+rVV10", "starting_structure": "a measured one from the Crystallography Open Database"}, "values": {"largest_longitudinal_e_C_per_m2": null, "largest_longitudinal_d_pC_per_N": null, "largest_shear_d_pC_per_N": null, "size_of_hydrostatic_d_pC_per_N": null, "largest_longitudinal_g_mV_m_per_N": null, "largest_thickness_coupling_k2_percent": null, "largest_shear_thickness_coupling_k2_percent": null, "largest_clamped_film_e31f_C_per_m2": null, "largest_harvesting_figure_GPa": null, "e_C_per_m2": null, "d_pC_per_N": null}, "ground_state": {"method": "r²SCAN+rVV10", "program": "dft", "energy_above_hull_meV_per_atom": 56, "magnetic_order": "none"}, "notes_on_the_results": {"notes": ["The numbers that follow are only as calculated, and are too unsure to count as results. A small error in the forces would change the coefficients e by more than a quarter, mostly through the vibration at 65 cm⁻¹. That vibration's kinetic energy is 51% Na, 34% B and 15% H.", "Piezoelectric stress coefficients, with x along a and y in the plane of a and b: e₁₅ = −0.02, e₂₄ = 0.11, e₃₁ = −0.10, e₃₂ = 0.10 and e₃₃ = 0.06 C/m². Strain coefficients, for a free crystal, as calculated but too unsure to count: d₁₅ = −1.8, d₂₄ = 10.6, d₃₁ = −8.1, d₃₂ = 6.6 and d₃₃ = 1.8 pC/N.", "Elastic constants, with the atoms free and no field: C₁₁ = 30.6, C₁₂ = 20.4, C₁₃ = 8.4, C₂₂ = 37.2, C₂₃ = 11.6, C₃₃ = 28.2, C₄₄ = 10.7, C₅₅ = 11.7 and C₆₆ = 11.5 GPa.", "The longitudinal e is largest in size along (x, y, z) = (0.00, 0.77, 0.64), at +0.14 C/m². Of that, +0.03 comes from the electrons with the atoms held, and +0.11 from the atoms' shifts.", "A plate's most nearly longitudinal thickness vibration has a coupling k² of up to 1.2%, with the plate's normal along (x, y, z) = (0.00, 0.74, 0.68). Along it, the stiffness against stretching is 33 GPa. A shear thickness vibration's k² is up to 2.6%, with the normal along b. Its motion is along (x, y, z) = (0.00, 0.00, 1.00), with an e of 0.11 C/m² in size and a stiffness at zero field of 10.7 GPa.", "In a film that its substrate holds in the plane, the transverse coefficient e₃₁,f, which is the charge on its faces for a stretch in the plane, is up to 0.14 C/m² in size, with the film's normal along (x, y, z) = (0.00, 0.54, 0.84). With that normal, e₃₁,f is −0.14 C/m² for a stretch along (x, y, z) = (1.00, 0.00, 0.00), against −0.03 for one across that. Of the −0.14, −0.01 comes from the electrons with the atoms held, and −0.13 from the atoms' shifts. The harvesting figure e₃₁,f²/ε is up to 0.42 GPa, with the normal along (x, y, z) = (0.00, 0.56, 0.83).", "The strain coefficients d are too unsure to count one by one, since together they would change by more than a quarter with C₁₁, C₂₂, … C₆₆ each 1 GPa stiffer and the vibrations stiffer by their likely error. Most of that change comes from the vibrations, the lowest of which is at 65 cm⁻¹. The largest longitudinal d is less sensitive, and is 7.0 pC/N in size, with the field along (x, y, z) = (0.00, 0.79, 0.61). A plate's largest voltage coefficient g is less sensitive, and is 146 mV m/N in size, with the field along (x, y, z) = (0.00, 0.80, 0.60). The largest shear coefficient is less sensitive, and is 14.7 pC/N in size, with the field along c. The hydrostatic coefficient, which is the polarisation that an equal pressure on all sides gives, is less sensitive, and is 0.3 pC/N in size. For a field along the polar axis, in whichever sense gives the larger result, the least of the three principal strain coefficients is −6.6 pC/N.", "The remaining notes are on the crystal's structure and ground state.", "Its volume ends 8% smaller than in the measured structure from which it began, which is beyond the usual error."]}, "run_times": {"this_property": ["r²SCAN+rVV10 finite-difference Γ-point phonons with their ground state (24 atoms, 48 k-points): 79 s on 16 vCPUs (AMD EPYC).", "r²SCAN DFPT permittivity and Born charges with their ground state (24 atoms, 48 k-points, further k-points of its own for the field's response): 7 s on 16 vCPUs (AMD EPYC).", "r²SCAN+rVV10 single point with Berry-phase polarisation (24 atoms, 120 k-points): 14 s on 4 vCPUs (AMD EPYC).", "r²SCAN+rVV10 single point with Berry-phase polarisation, 6 runs (24 atoms, 120 k-points): 6 to 9 s each on 16 vCPUs (AMD EPYC), summing to 45 s.", "Together these used 36 vCPU-minutes."]}}